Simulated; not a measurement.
{"formula": "La2MoMnSi2C", "space_group": "Cm", "property": "relaxed structure and formation energy", "method": {"name": "r²SCAN", "program": "dft", "known_error": "On magnetic metals in our tests, it missed measured formation enthalpies by 0.08 eV per atom and volumes by 2% on average. Its competing phases and elements may have used any of our builds. Put on one zero, their energies agreed within 0.13 meV per atom in nine of ten, but about one magnetic run in fifty ended in another state."}, "notes": ["A learned potential took the relaxation's first steps, and DFT finished it. No distortion of lower symmetry was looked for, except any that an order of spins or orbitals brings, so the crystal may be unstable against one.", "The hull is built from a list of measured and predicted phases of these elements, in the same method. Most of those were relaxed by a learned potential and then loosely by DFT, which in a few left the potential's cell as it was.", "In our tests the cohesive energies of 22 transition metals missed by 0.4 eV per atom on average, and a compound carries its elements' errors in proportion.", "The states at the Fermi level are averaged over about 0.1 eV.", "A label such as La1 counts that element's sites, in the structure's order.", "Our list of phases has no other structure of this formula, so none was compared.", "r²SCAN can give a metal moments that are too large, or that the real one lacks, and can choose the wrong order."], "structure": {"cell": {"a": 11.331, "b": 4.108, "c": 7.349, "beta": 126.13}, "sites": [["La", "2a", 0, 0, 0], ["La", "2a", 0.1262, 0, 0.5998], ["Mo", "2a", 0.3639, 0, 0.222], ["Mn", "2a", 0.7618, 0, 0.3799], ["Si", "2a", 0.3974, 0, 0.5888], ["Si", "2a", 0.7233, 0, 0.0081], ["C", "2a", 0.5568, 0, 0.2931]], "relaxed_in": "r²SCAN", "before_relaxation": {"source": "a calculated one from the Open Quantum Materials Database", "space_group": "Cm", "cell": {"a": 11.273, "b": 3.975, "c": 7.404, "beta": 127.08}, "sites": [["La", "2a", 0, 0, 0], ["La", "2a", 0.1422, 0, 0.6073], ["Mo", "2a", 0.3739, 0, 0.2278], ["Mn", "2a", 0.7689, 0, 0.3788], ["Si", "2a", 0.4098, 0, 0.5933], ["Si", "2a", 0.7165, 0, 0.0054], ["C", "2a", 0.5784, 0, 0.3073]]}}, "values": {"formation_energy_eV_per_atom": -0.536, "energy_above_hull_meV_per_atom": 27, "cohesive_energy_eV_per_atom": 5.35, "band_gap_eV": 0.0, "states_at_fermi_level_per_eV_per_atom": 0.52, "unenhanced_sommerfeld_coefficient_mJ_per_K2_per_mol_of_atoms": 1.23, "density_g_per_cm3": 5.97, "volume_Å3_per_atom": 19.73, "magnetic_order": "antiferromagnetic", "kind_of_order_is_decided_in_this_method": true, "net_moment_μB_per_formula_unit": 0.0, "dimensions_of_bonding": 3, "is_polar": true, "nearest_neighbours_Å": {"Mo–C": 1.92, "Mn–C": 2.01, "Mn–Si": 2.48, "La–C": 2.76}, "neighbours": {"La1 and La2": "2 C at 2.76 to 2.80 Å (94 to 96° apart), 5 Si at 3.12 to 3.27 Å, 3 Mn at 3.32 to 3.68 Å, 3 Mo at 3.32 to 3.69 Å and 6 La at 3.75 to 4.11 Å [1 more Si at 4.00 to 4.04 Å]", "Mo": "1 C at 1.92 Å, 3 Si (1 at 2.49 and 2 at 2.50 Å), 2 Mn at 2.91 Å and 6 La at 3.32 to 3.69 Å", "Mn": "1 C at 2.01 Å, 3 Si (2 at 2.48 and 1 at 2.50 Å), 2 Mo at 2.91 Å and 5 La (2 at 3.32, 1 at 3.43 and 2 at 3.48 Å)", "Si1": "2 Mn at 2.48 Å, 1 Mo at 2.49 Å, 1 Si at 3.12 Å and 5 La (1 at 3.12, 2 at 3.25 and 2 at 3.27 Å)", "Si2": "1 Mn at 2.50 Å, 2 Mo at 2.50 Å, 1 Si at 3.12 Å and 5 La (1 at 3.17, 2 at 3.23 and 2 at 3.25 Å)", "C": "1 Mo at 1.92 Å, 1 Mn at 2.01 Å (Mo–C–Mn 178°) and 4 La (2 at 2.76 and 2 at 2.80 Å) [CMoMnLa₄ octahedron, uneven bonds, angles 85 to 96°]"}, "lowest_mixture_of_other_formulas": [{"formula": "La2Mo2Si2C", "space_group": "C2/m", "share_of_atoms": 0.5, "formation_energy_eV_per_atom": -0.557, "structure_is_from": "Alexandria"}, {"formula": "LaMn2Si2", "space_group": "I4/mmm", "share_of_atoms": 0.218, "formation_energy_eV_per_atom": -0.631, "structure_is_from": "the Materials Project"}, {"formula": "LaMnSi", "space_group": "P4/nmm", "share_of_atoms": 0.131, "formation_energy_eV_per_atom": -0.609, "structure_is_from": "the Materials Project"}, {"formula": "La11Mn3C18", "space_group": "R-3", "share_of_atoms": 0.127, "formation_energy_eV_per_atom": -0.378, "structure_is_from": "the Materials Project"}, {"formula": "LaSi", "space_group": "Cmcm", "share_of_atoms": 0.024, "formation_energy_eV_per_atom": -0.809, "structure_is_from": "the Materials Project"}], "energy_above_that_mixture_meV_per_atom": 27}, "notes_on_the_results": {"notes": ["The formation energy is relative to double hcp La, bcc Mo, antiferromagnetic δ-Mn (lower in r²SCAN than its usual form), diamond Si and graphite."]}, "run_times": {"relaxation_and_ground_state": ["The learned potential PET-OMat, first guess at the structure, which DFT may not use (7 atoms): 10 s on 4 vCPUs (AMD EPYC).", "r²SCAN single point, 2 runs (7 atoms): 13 s (72 k-points, spin-polarised) and 15 s (360 k-points, light settings) on 4 vCPUs (AMD EPYC).", "r²SCAN single point, 12 runs (spin-polarised): from 12 s (7 atoms, 360 k-points, light settings) to 36 s (28 atoms, 96 k-points, light settings) on 16 vCPUs, summing to 4.7 min.", "r²SCAN relaxation, 3 runs: from 18 s (7 atoms, 288 k-points, 9 steps) to 45 s (14 atoms, 144 k-points, spin-polarised, 6 steps) on 16 vCPUs (AMD EPYC), summing to 97 s.", "r²SCAN single point with band energies (14 atoms, 384 k-points, bands at 229 k-points, spin-polarised): 83 s on 16 vCPUs (AMD EPYC).", "Together these used 2.1 vCPU-hours."]}}